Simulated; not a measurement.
{"formula": "LiTlBr4", "space_group": "I-4", "property": "electric field gradients and quadrupole couplings", "method": {"name": "r²SCAN+rVV10", "program": "dft", "known_error": "In our tests on 74 crystals, 83 quadrupole couplings of various elements lay typically 10% from the measured ones, and within 25% four times in five, though small ones can be far off."}, "notes": ["The gradients are for atoms at rest. Vzz is the tensor's principal value of largest size. A coupling is the size of eQVzz/h, for the isotope's tabulated quadrupole moment Q (Stone, IAEA, INDC(NDS)-0833, 2021).", "Spin–orbit coupling is left out, which can move the gradients at and beside Tl. In our tests it moved some heavy elements' by next to nothing, and Bi's in Bi₂Se₃ by over half.", "We haven't compared a gradient at Tl with measurement, so the known error doesn't cover it.", "The remaining notes are on the crystal's structure and ground state.", "The gap of a halide in r²SCAN+rVV10 is typically 25 to 35% too narrow, by our tests.", "With spin–orbit coupling a gap in r²SCAN+rVV10 is usually too narrow, so it needn't be nearer the real one than the gap without."], "structure": {"cell": {"a": 5.722, "c": 11.48}, "sites": [["Li", "2a", 0, 0, 0], ["Tl", "2c", 0, 0.5, 0.25], ["Br", "8g", 0.2712, 0.2455, 0.1196]], "relaxed_in": "r²SCAN+rVV10", "starting_structure": "a calculated one from the Alexandria database"}, "values": {"sites": {"Li": {"Vzz_1e21_V_per_m2": -0.006, "asymmetry": 0.0, "isotope": "7Li", "quadrupole_coupling_size_MHz": 0.0063, "highest_NQR_line_MHz": 0.0031}, "Tl": {"Vzz_1e21_V_per_m2": -0.88, "asymmetry": 0.0}, "Br": {"Vzz_1e21_V_per_m2": 43.5, "asymmetry": 0.24, "Vzz_axis": "towards a neighbouring Tl", "isotope": "79Br", "quadrupole_coupling_size_MHz": 325, "highest_NQR_line_MHz": 164}}}, "ground_state": {"method": "r²SCAN+rVV10", "program": "dft", "energy_above_hull_meV_per_atom": 25, "magnetic_order": "none"}, "notes_on_the_results": {"notes": ["By Löwdin's projections, Br's p orbital along the axis of Vzz holds 1.54 electrons, and the two across it 1.92 each on average. These counts move charge from anions to cations, so they compare only between sites with like neighbours, and to about 0.03 electron. In our tests such counts followed large changes of a gradient, but not always those of about 10%.", "The remaining notes are on the crystal's structure and ground state.", "Another structure of this formula, one built by analogy with a form of LiGaBr₄, in space group P2_1/c, lies 6 meV per atom below the crystal."]}, "run_times": {"this_property": ["r²SCAN+rVV10 single point with electric field gradients (6 atoms, 200 k-points): 18 s on 4 vCPUs (Intel Xeon).", "r²SCAN+rVV10 single point (6 atoms, 200 k-points): 21 s on 4 vCPUs (Intel Xeon).", "Together these used 2.6 vCPU-minutes."]}}